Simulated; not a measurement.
{"formula": "Fe6GeB2", "space_group": "Immm", "property": "Bader charges", "method": {"name": "r²SCAN, with Bader's analysis of the density", "program": "our DFT code", "known_error": "In our tests on over 100 crystals, our DFT code's and VASP's mean charges of an element differed by 0.01 e in the median, and by about 0.3 e at most, in perchlorates, where our DFT code's match a calculation with all the electrons."}, "notes": ["Sites are numbered by element in the order of the structure's list, and are given only where an element's atoms differ by 0.05 e or more.", "A Bader charge is not an oxidation state: in a salt it's usually smaller, and in an alloy it also counts how the atoms share the space.", "Our own script averages the atoms' charges, and gives any maximum of the density on a bond between two like atoms of a non-metal or metalloid to those atoms.", "Electrons between the atoms, as in an electride, count as an atom's unless the density has a maximum there.", "The remaining notes are on the crystal's structure and ground state.", "r²SCAN puts the magnetic metals Cr, Fe and Co too low in energy beside many of their compounds, so one that has been made can seem unstable, most of all where that element is among its competing phases.", "r²SCAN can give a metal moments that are too large, or that the real one lacks, and can choose the wrong order."], "structure": {"cell": {"a": 6.674, "b": 7.153, "c": 7.827}, "sites": [["Fe", "8l", 0, 0.2203, 0.2468], ["Fe", "8m", 0.3001, 0, 0.3198], ["Fe", "8n", 0.289, 0.1982, 0], ["Ge", "2a", 0, 0, 0], ["Ge", "2c", 0.5, 0.5, 0], ["B", "4g", 0, 0.3685, 0], ["B", "4j", 0.5, 0, 0.1124]], "relaxed_in": "r²SCAN", "starting_structure": "a calculated one from the Alexandria database"}, "values": {"mean_charges_e": {"Fe": 0.31, "Ge": -0.41, "B": -0.72}, "charges_of_unlike_sites_e": {"Fe1": 0.27, "Fe2": 0.32, "Fe3": 0.34, "Ge1": -0.3, "Ge2": -0.52}, "mean_basin_volumes_Å3": {"Fe": 10.5, "Ge": 14.1, "B": 8.3}}, "ground_state": {"method": "r²SCAN", "program": "our DFT code", "energy_above_hull_meV_per_atom": 90, "magnetic_order": "ferromagnetic"}, "run_times": {"this_property": ["Our DFT code, r²SCAN single point with Bader charges (18 atoms, 500 k-points, spin-polarised): 77 s on 16 vCPUs (AMD EPYC)."]}}